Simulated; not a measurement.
{"formula": "Ti8In4CN3", "space_group": "P-3m1", "property": "Bader charges", "method": {"name": "r²SCAN, with Bader's analysis of the density", "program": "our DFT code", "known_error": "In our tests on over 100 crystals, our DFT code's and VASP's mean charges of an element differed by 0.01 e in the median, and by about 0.3 e at most, in perchlorates, where our DFT code's match a calculation with all the electrons."}, "notes": ["Sites are numbered by element in the order of the structure's list, and are given only where an element's atoms differ by 0.05 e or more.", "A Bader charge is not an oxidation state: in a salt it's usually smaller, and in an alloy it also counts how the atoms share the space.", "Our own script averages the atoms' charges, and gives any maximum of the density on a bond between two like atoms of a non-metal or metalloid to those atoms.", "Electrons between the atoms, as in an electride, count as an atom's unless the density has a maximum there."], "structure": {"cell": {"a": 3.096, "c": 27.961}, "sites": [["Ti", "2d", "1/3", "2/3", 0.04], ["Ti", "2d", "1/3", "2/3", 0.2121], ["Ti", "2d", "1/3", "2/3", 0.5394], ["Ti", "2d", "1/3", "2/3", 0.7098], ["In", "2d", "1/3", "2/3", 0.3754], ["In", "2d", "1/3", "2/3", 0.8735], ["C", "1a", 0, 0, 0], ["N", "1b", 0, 0, 0.5], ["N", "2c", 0, 0, 0.2509]], "relaxed_in": "r²SCAN", "starting_structure": "a calculated one, made by putting other elements into a structure from the Materials Project or the Crystallography Open Database and relaxing it with the learned potential PET-OMat"}, "values": {"mean_charges_e": {"Ti": 1.43, "In": -0.86, "C": -2.12, "N": -1.96}, "charges_of_unlike_sites_e": {"Ti1": 1.47, "Ti2": 1.42, "Ti3": 1.42, "Ti4": 1.41}, "mean_basin_volumes_Å3": {"Ti": 10.3, "In": 25.0, "C": 13.4, "N": 12.0}}, "ground_state": {"method": "r²SCAN", "program": "our DFT code", "energy_above_hull_meV_per_atom": 0, "magnetic_order": "none"}, "run_times": {"this_property": ["Our DFT code, r²SCAN single point with Bader charges (16 atoms, 512 k-points): 17 s on 16 vCPUs (AMD EPYC)."]}}